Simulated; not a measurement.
{"formula": "Ta9VO25", "space_group": "I-4", "property": "Bader charges", "method": {"name": "r²SCAN, with Bader's analysis of the density", "program": "our DFT code", "known_error": "In our tests on over 100 crystals, our DFT code's and VASP's mean charges of an element differed by 0.01 e in the median, and by about 0.3 e at most, in perchlorates, where our DFT code's match a calculation with all the electrons."}, "notes": ["Sites are numbered by element in the order of the structure's list, and are given only where an element's atoms differ by 0.05 e or more.", "A Bader charge is not an oxidation state: in a salt it's usually smaller, and in an alloy it also counts how the atoms share the space.", "Our own script averages the atoms' charges, and gives any maximum of the density on a bond between two like atoms of a non-metal or metalloid to those atoms.", "The values leave out spin–orbit coupling.", "The remaining notes are on the crystal's structure and ground state.", "In our tests on thirteen oxides of pentavalent V, the gap in r²SCAN was from 13% narrower than the measured one to 30% wider, and more often wider."], "structure": {"cell": {"a": 15.733, "c": 3.828}, "sites": [["Ta", "2a", 0, 0, 0], ["Ta", "8g", 0.1033, 0.2201, 0.9982], ["Ta", "8g", 0.1184, 0.6764, 0.997], ["V", "2c", 0, 0.5, 0.25], ["O", "2b", 0, 0, 0.5], ["O", "8g", 0.0113, 0.7211, 0.9953], ["O", "8g", 0.0521, 0.1157, 0], ["O", "8g", 0.0562, 0.4274, 0.4887], ["O", "8g", 0.1128, 0.2524, 0.4973], ["O", "8g", 0.1475, 0.6585, 0.5023], ["O", "8g", 0.1766, 0.7833, 0.0066]], "relaxed_in": "r²SCAN", "starting_structure": "a calculated one from the Materials Project"}, "values": {"mean_charges_e": {"Ta": 3.06, "V": 2.32, "O": -1.2}, "charges_of_unlike_sites_e": {"Ta1": 3.13, "Ta2": 3.06, "Ta3": 3.05, "O1": -1.19, "O2": -1.18, "O3": -1.17, "O4": -1.08, "O5": -1.28, "O6": -1.28, "O7": -1.19}, "mean_basin_volumes_Å3": {"Ta": 9.4, "V": 7.3, "O": 14.9}}, "ground_state": {"method": "r²SCAN", "program": "our DFT code", "energy_above_hull_meV_per_atom": 0, "magnetic_order": "none"}, "notes_on_the_results": {"notes": ["The basins leave out 2% of the cell, where the density is under 0.001 electrons per bohr³."]}, "run_times": {"this_property": ["Our DFT code, r²SCAN single point with Bader charges (35 atoms, 80 k-points): 13 s on 16 vCPUs (AMD EPYC)."]}}